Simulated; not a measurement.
{"formula": "Cr(BF4)F", "space_group": "C2/c", "property": "orbital make-up of the electronic states", "method": {"name": "r²SCAN+U (U = 1 eV on Cr), with Löwdin's projections of the states", "program": "our DFT code", "known_error": "In our tests on eleven compounds of Cr to Ni, VASP's U, which acts on other orbitals than our DFT code's, gave the d states 1 to 9 points more of the valence edge, in one made the lowest empty state another band's, and moved the d states' centre up by up to 0.4 eV and the anion's p down by up to 0.6 in the five where those were compared, while another choice of orbitals often changes a share by 10 to 60% of itself."}, "notes": ["Our DFT code projects the states on free atoms' orbitals, made orthogonal by Löwdin's method, and our own script averages over energy, so counts and shares are approximate.", "A shell's centre is the mean energy of the middle 80% of its filled states, over all its element's atoms, and its marks are the means around their 10% and 90% points. Its count includes its share of the bonds, so a formally empty shell has one too.", "What a shell has below the lowest energy that is counted, as in the 2s bands of N, O and F, is left out, so its count can be short.", "Energies are from the valence-band top, and states are counted down to −12 eV. A shell may have gaps between its marks, so its centre is a mean and needn't be a level. Weight in a distant band can pull a mark far out, and the centre too.", "The U lowers the filled states of the shell that it acts on and raises the empty ones, so these figures depend on its size.", "The shares of the highest filled and the lowest empty state are means over any states that are degenerate with them. Those within 0.3 eV can differ, since a flatter band nearby can outweigh that state.", "The rest of the states lies in shells that aren't named, such as most elements' outer s, or in no orbital, as between the atoms. Most metals' empty p shells aren't projected on, so their neighbours' counts and shares take in part of that weight.", "The remaining notes are on the crystal's structure and ground state.", "In our tests on five chlorides and bromides, the gap in r²SCAN with a U was up to 1.5 eV too narrow. We have tested no fluoride, whose gap may be several eV too narrow.", "r²SCAN+U can choose the wrong magnetic order, or give one to a crystal that really has none."], "caution": "The crystal's structure or ground state is in some doubt; see the notes after the results.", "values": {"filled_shells": {"Cr 3d": {"electrons_per_atom": 4.3, "centre_eV": -1.38, "lower_mark_eV": -6.2, "upper_mark_eV": -0.1}, "B 2p": {"electrons_per_atom": 0.8, "centre_eV": -9.18, "lower_mark_eV": -9.6, "upper_mark_eV": -7.8}, "F 2p": {"electrons_per_atom": 5.6, "centre_eV": -6.57, "lower_mark_eV": -9.6, "upper_mark_eV": -5.1}}, "shares_within_0.3_eV_of_the_valence_band_top_percent": {"Cr 3d": 86, "F 2p": 8, "the rest": 6}, "shares_within_0.3_eV_of_the_conduction_band_bottom_percent": {"Cr 3d": 80, "F 2p": 9, "the rest": 11}, "shares_of_the_highest_filled_state_percent": {"Cr 3d": 85, "F 2p": 10, "the rest": 5}, "shares_of_the_lowest_empty_state_percent": {"Cr 3d": 78, "F 2p": 8, "the rest": 14}, "other_spins_edge_below_the_valence_band_top_eV": 4.81, "other_spins_edge_above_the_conduction_band_bottom_eV": 1.61, "top_and_bottom_have_opposite_spins": false}, "structure": {"cell": {"a": 7.384, "b": 8.145, "c": 7.166, "beta": 117.02}, "sites": [["Cr", "4a", 0, 0, 0], ["B", "4e", 0, 0.3331, 0.25], ["F", "4e", 0, 0.9099, 0.25], ["F", "8f", 0.0798, 0.23, 0.1448], ["F", "8f", 0.1552, 0.4279, 0.3953]], "relaxed_in": "r²SCAN+U (U = 1 eV on Cr)", "starting_structure": "a calculated one from the Alexandria database"}, "ground_state": {"method": "r²SCAN+U", "program": "our DFT code", "energy_above_hull_meV_per_atom": 0, "magnetic_order": "ferromagnetic", "kind_of_order_is_decided_in_this_method": false}, "notes_on_the_results": {"notes": ["The remaining notes are on the crystal's structure and ground state.", "The lowest calculated mixture of competing phases rests on the fitted energy of Cr, with which that metal's compounds are usually off by 0.1 eV for each of its atoms, and seldom by over 0.3. Alloys and other metal-rich compounds of Cr are left out in r²SCAN+U, and one of them might lower the mixture.", "The magnetic order is undecided, since the lowest states are too close to rank with confidence.", "The gap depends on the order: in r²SCAN+U and on the same k-points, another state, with opposed spins and no net moment, has a gap that is 0.07 eV wider.", "The electrons with a U may settle in several states, and this is the lowest that a search found in this cell."]}, "run_times": {"this_property": ["Our DFT code, r²SCAN+U single point with density of states (14 atoms, 100 k-points, 1,089-point k-mesh for the density of states, spin-polarised): 39 s on 16 vCPUs (AMD EPYC)."]}}